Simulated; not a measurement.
{"formula": "Co2NbAl", "space_group": "Fm-3m", "property": "surface energy and work function", "of": {"face": "(1 1 0)", "termination": "Co2NbAl, with Co2NbAl at 2.10 Å beneath it as cut"}, "method": {"name": "r²SCAN on a slab", "program": "dft", "known_error": "In our r²SCAN tests on four faces of Fe and Ni, work functions were 0.25 to 1.0 eV too low, and Fe's mean surface energy matched measurement; other magnets' are untested."}, "notes": ["The slab was started in the crystal's magnetic order, and no other was tried at the face.", "The surface stress is rough: in our test on one face of a metal, it went from 0.8 to 1.9 N/m with the mesh and the thickness.", "The moments are sizes, for each element's outermost atoms, however deep those lie. Each is within a sphere whose radius is about 0.4 of its atom's shortest bond, so a change in that bond at the face changes the value by that alone.", "The cut breaks 16.1 Co–Al (2.57 Å), 16.1 Co–Co (2.97 Å), 16.1 Co–Nb (2.57 Å) and 16.1 Nb–Al (2.97 Å) bonds per nm², for the two new faces together.", "The slab is bare and stoichiometric. A learned potential (PET-OMat) chose its cut and starting positions, from which r²SCAN relaxed it. A reconstruction may have been missed, and no other thickness was tried.", "The remaining notes are on the crystal's structure and ground state.", "r²SCAN can give a metal moments that are too large, or that the real one lacks, and can choose the wrong order."], "structure": {"cell": {"a": 5.935}, "sites": [["Co", "8c", 0.25, 0.25, 0.25], ["Nb", "4a", 0, 0, 0], ["Al", "4b", 0.5, 0.5, 0.5]], "relaxed_in": "r²SCAN", "starting_structure": "a calculated one from the Materials Project", "slab": {"atoms": 20, "thickness_A": 10.5, "surface_cell": {"a": 4.2, "b": 5.94, "gamma": 90.0}}}, "values": {"surface_energy_J_per_m2": 2.64, "work_function_eV": 4.45, "tensile_surface_stress_averaged_over_directions_N_per_m": 3.2, "outer_atoms_move_out_from_slab_middle_A": {"Co": -0.14, "Nb": 0.01, "Al": 0.03}, "moment_within_spheres_of_topmost_atoms_μB": {"Co": 0.96}, "their_moment_within_spheres_in_the_crystal_μB": {"Co": 1.2}}, "ground_state": {"method": "r²SCAN", "program": "dft", "energy_above_hull_meV_per_atom": 0, "magnetic_order": "ferromagnetic"}, "run_times": {"this_property": ["The learned potential PET-OMat, first guess at the structure, which DFT may not use (4 atoms): 7 s on 4 vCPUs (Intel Xeon).", "The learned potential PET-OMat, screening and relaxations of candidate slabs, 3 runs (at most 96 atoms): from 21 s (1 face) to 47 s (7 faces) on 16 vCPUs, summing to 92 s.", "r²SCAN relaxation in a fixed cell (20 atoms, 63 k-points, spin-polarised, cell with vacuum, 5 steps): 68 s on 4 vCPUs (AMD EPYC 9R45).", "r²SCAN relaxation in a fixed cell, 4 runs (spin-polarised, cell with vacuum): from 20 s (12 atoms, 81 k-points, 5 steps) to 91 s (24 atoms, 45 k-points, 6 steps) on 16 vCPUs, summing to 3.3 min.", "r²SCAN single point, 5 runs (spin-polarised): from 48 s (4 atoms, 3,211 k-points) to 4.4 min (8 atoms, 1,976 k-points) on 4 vCPUs, summing to 13 min.", "r²SCAN single point, 5 runs (spin-polarised): from 21 s (12 atoms, 169 k-points, cell with vacuum) to 90 s (32 atoms, 100 k-points, cell with vacuum) on 16 vCPUs, summing to 4.0 min.", "Together these used 3.3 vCPU-hours.", "These runs were for 5 cuts of its faces together."]}}